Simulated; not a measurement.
{"fragment": "Al(Me-amd)(C2H5)", "formula": "AlC6H14N2", "abbreviations": {"Me-amd": "N,N'-dimethylacetamidinate, C4H9N2"}, "face": "CoAl(110)", "about": "Part of a network of reactions for the thermal atomic layer deposition of CoAl on itself. The slab was cut from the crystal at rev-vdW-DF2's lattice (a = 2.839 Å), and is 6.2 Å thick, with its lowest 50% of atoms held and Al and Co outermost. It's the face that NiAl and RhAl have lowest in rev-vdW-DF2, and its surface energy is 5% above that of CoAl's own lowest, (210), at the middle of the film's range of chemical potentials. In rev-vdW-DF2's tests of this slab with Cl, CO and an adatom, a finer k-mesh than the energies' moved an energy of adsorption by up to 0.02 eV (0.8%), a wider cell (where the site was the same) by 0.006 eV (0.3%), and more held layers by 0.04 eV (1.9%), where the percentages are of those energies' mean size. The clean slab has no moment in rev-vdW-DF2, but r²SCAN+rVV10 has a magnetic state that is 41 meV an atom lower, which isn't used.", "method": "Plane-wave PAW DFT. rev-vdW-DF2 made the structures and vibrations, from starts that learned potentials proposed, and r²SCAN+rVV10, optB88-vdW and RPBE are single points on those structures. optB88-vdW is close kin to rev-vdW-DF2, so their agreement shows little, and RPBE has no dispersion, so it binds large fragments too weakly. A star marks what is adsorbed. Each fragment is alone in its cell on a clean face, where a film that grows is crowded and rough. Energies are electronic, with no zero-point energy unless they say so. The slab is Al32Co32, with its lowest 32 atoms held, in a cell of 0.91 nm² by 25 Å, with a dipole correction. Its k-mesh is 2×2 shifted for structures and 3×3 shifted for energies, which are extrapolated from a Gaussian smearing of 0.2 eV. Each energy had a search for lower electronic states. rev-vdW-DF2's also tested for a magnet, and the other methods have spin only where it found one. Free molecules and solids were relaxed in rev-vdW-DF2 too, in cells and meshes of their own, and each method has one cutoff for them and the slab. Atoms count as bonded within 1.22 times the sum of their covalent radii plus 0.1 Å, and hollows of different stacking aren't told apart. Wavenumbers are with the slab held still, so by the reduced mass the stretch of a bond to one of its atoms is too low, by up to about half where that atom is much the lighter.", "search": "The learned potential PET-MAD relaxed 112 starts, which were made by docking it at random sites. It then tried 96 changes to the lowest. Another learned potential relaxed 144 more starts. DFT relaxed 5 of the proposed structures.", "known_errors": ["Against 9 binding energies of H, O and small molecules on Ru, Rh and Ir, derived from measurements, the mean absolute error was 0.33 eV (29% of the mean size) in rev-vdW-DF2, 0.49 (43%) in r²SCAN+rVV10, 0.33 (29%) in optB88-vdW and 0.29 (25%) in RPBE. In rev-vdW-DF2, all of them were too strong. RPBE's error is mostly that of NH₃ and two alkanes, which it binds too weakly or not at all. In rev-vdW-DF2, 7 differences between them of over 0.2 eV (0.61 on average) were 25% off, and 100% had the right sign. So rev-vdW-DF2 missed our pass mark (0.2 eV and 25%, with differences under 50% off and 85% right in sign). Trends between faces are barely tested. No measured case had a halogen, a precursor or a large ligand, or was on Mo or a compound.", "In all 26 whole reactions that were checked against tabulated enthalpies (of metal halides, carbonyls and RuO₄), all four methods put the way from the gaseous precursor to the film too far uphill, by a mean 1.6 to 1.9 eV a molecule (47% to 57% of the mean size). Their spread doesn't show this error, and how it's shared among the steps is unknown.", "A random 75 early fragments were searched again, about three times as hard and from another seed. In rev-vdW-DF2 that found a state over 0.1 eV lower (3% of a mean formation energy) in 6 of them, by at most 0.8 eV. The larger ones among them had had about 50 to 65 starts on PET-MAD, where later ones have 112."], "first_starts_that_became_something_else_on_PET-MAD": {"Al(CH3NC(CH2)NCH3)(C2H5)* + H*": 2, "Al(Me-amd)* + C2H5*": 2}, "formation_energy_eV": {"reaction": "Al(solid) + 6 CH4(g) + 2 NH3(g) → Al(Me-amd)(C2H5)* + 8 H2(g)", "rev-vdW-DF2": 2.81, "r²SCAN+rVV10": 3.31, "optB88-vdW": 2.52, "RPBE": 5.51, "range": "2.99 eV, 85% of their mean size (0.79 eV without RPBE)", "signs": "agree"}, "in_rev-vdW-DF2": {"bonded": "Al to 2 Al and 2 Co; N to 1 Co", "bonds_to_the_slab_Å": {"Al1–Co(s)": [2.34, 2.89], "Al1–Al(s)": [2.95, 3.06], "N13–Co(s)": [2.18]}, "own_bonds_Å": {"Al1–C2": 1.99, "C2–C5": 1.53, "Al1–N13": 2.03, "C9–N13": 1.47, "Al1–C14": 2.44, "N13–C14": 1.38, "C14–C15": 1.49, "Al1–N19": 2.01, "C14–N19": 1.32, "N19–C20": 1.45}, "bader_charge_e": 0.54, "bader_charges_e": {"Al1": 2.12, "C2": -0.61, "C5": 0.03, "C9": 0.31, "N13": -1.26, "C14": 0.94, "C15": -0.0, "N19": -1.36, "C20": 0.34}, "work_function_eV": {"clean": 5.0, "with_it": 3.77}, "d_band_centre_of_the_bonded_atoms_when_clean_eV": -0.72, "largest_move_of_a_slab_atom_Å": 0.24, "wavenumbers_cm-1": "32 52 60 71 83 102 104 114 122 130 163 183 214 240 247 265 283 293 327 332 408 525 559 565 590 600 784 895 924 935 994 996 1029 1082 1099 1112 1136 1157 1169 1213 1303 1341 1356 1387 1390 1399 1408 1422 1425 1431 1433 1439 1446 1450 1540 2885 2887 2892 2903 2923 2933 2940 2942 2961 2967 2974 2994 2998 3037", "poses_and_their_eV_above_it_on_the_structures_mesh": [["Al to 2 Al and 2 Co; N to 1 Co", 0.0], ["Al to 2 Al and 1 Co; N to 1 Co; C to 1 Co; N to 1 Al", 0.05], ["Al to 2 Al and 2 Co; N to 1 Al and 1 Co", 0.07], ["Al to 2 Al and 2 Co; N to 1 Al; N to 1 Co", 0.11]], "structure_Å": "Al1 0.00 0.00 2.05; C2 -0.21 1.11 3.69; H3 -0.67 0.45 4.45; H4 0.82 1.31 4.05; C5 -0.99 2.42 3.59; H6 -0.51 3.12 2.88; H7 -2.02 2.27 3.24; H8 -1.05 2.95 4.56; C9 -2.51 -1.78 2.89; H10 -2.99 -2.74 2.64; H11 -2.40 -1.69 3.98; H12 -3.18 -0.98 2.55; N13 -1.21 -1.62 2.22; C14 -0.17 -2.32 2.79; C15 -0.33 -3.65 3.47; H16 0.53 -4.29 3.24; H17 -1.25 -4.15 3.15; H18 -0.36 -3.51 4.56; N19 0.95 -1.64 2.72; C20 2.22 -2.12 3.25; H21 2.22 -2.06 4.36; H22 3.03 -1.48 2.86; H23 2.43 -3.15 2.94; Al(s) 1.25 -1.64 -0.07; Al(s) -2.09 0.72 -0.07; Co(s) -1.26 -1.65 0.04; Co(s) 0.38 0.67 -0.16"}, "run_times": ["a search for a fragment's poses with the learned potential PET-MAD (87 atoms): 1,813 s on 16 vCPUs (Intel Xeon).", "relaxations with a learned potential, and not DFT (87 atoms): 10 s on one shared H100.", "rev-vdW-DF2 relaxation of a slab, 6 runs (64 to 87 atoms): 17 to 585 s each on 16 vCPUs (AMD EPYC, Intel Xeon).", "rev-vdW-DF2 single point on a slab, with a search for lower electronic states, 4 runs (64 to 87 atoms): 11 to 433 s each on 16 vCPUs (AMD EPYC).", "r²SCAN+rVV10 single point on a slab, with a search for lower electronic states, 2 runs (64 to 87 atoms): 66 to 84 s each on 16 vCPUs (AMD EPYC).", "optB88-vdW single point on a slab, with a search for lower electronic states, 2 runs (64 to 87 atoms): 23 to 55 s each on 16 vCPUs (AMD EPYC, Intel Xeon).", "RPBE single point on a slab, with a search for lower electronic states, 2 runs (64 to 87 atoms): 18 to 57 s each on 16 vCPUs (AMD EPYC).", "rev-vdW-DF2 force constants of an adsorbate by finite differences in the DFT code, 4 runs (87 atoms): 283 to 805 s each on 16 vCPUs (AMD EPYC, Intel Xeon)."]}